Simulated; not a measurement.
{"formula": "CsP7", "space_group": "Pbcm", "property": "electric field gradients and quadrupole couplings", "method": {"name": "r²SCAN+rVV10", "program": "dft", "known_error": "In our tests on 74 crystals, 83 quadrupole couplings of various elements lay typically 10% from the measured ones, and within 25% four times in five, though small ones can be far off."}, "notes": ["The gradients are for atoms at rest. Vzz is the tensor's principal value of largest size. A coupling is the size of eQVzz/h, for the isotope's tabulated quadrupole moment Q (Stone, IAEA, INDC(NDS)-0833, 2021). A site's number counts its element's sites in the structure's order.", "The remaining notes are on the crystal's structure and ground state.", "The gap in r²SCAN+rVV10 is typically 20 to 30% too narrow, by our tests."], "caution": "Some of these results are doubtful; see the notes after them.", "values": {"sites": {"Cs": {"Vzz_1e21_V_per_m2": -6.49, "asymmetry": 0.45, "Vzz_axis": "towards a neighbouring P", "isotope": "133Cs", "quadrupole_coupling_size_MHz": 0.539, "highest_NQR_line_MHz": 0.113}, "P1": {"Vzz_1e21_V_per_m2": -8.69, "asymmetry": 0.5}, "P2": {"Vzz_1e21_V_per_m2": 11.4, "asymmetry": 0.81}, "P3": {"Vzz_1e21_V_per_m2": -8.83, "asymmetry": 0.08}, "P4": {"Vzz_1e21_V_per_m2": -6.71, "asymmetry": 0.89}, "P5": {"Vzz_1e21_V_per_m2": -9.77, "asymmetry": 0.14}}}, "structure": {"cell": {"a": 9.086, "b": 9.469, "c": 9.708}, "sites": [["Cs", "4c", 0.2132, 0.25, 0], ["P", "4d", 0.0836, 0.686, 0.25], ["P", "4d", 0.2516, 0.5283, 0.25], ["P", "4d", 0.4419, 0.6624, 0.25], ["P", "8e", 0.1646, 0.6242, 0.6348], ["P", "8e", 0.3964, 0.6772, 0.5898]], "relaxed_in": "r²SCAN+rVV10", "starting_structure": "a calculated one from the Materials Project"}, "ground_state": {"method": "r²SCAN+rVV10", "program": "dft", "energy_above_hull_meV_per_atom": 0, "magnetic_order": "none"}, "notes_on_the_results": {"notes": ["Where the asymmetry is near 1, Vzz's sign and axis say little."]}, "run_times": {"this_property": ["r²SCAN+rVV10 single point with electric field gradients (32 atoms, 54 k-points): 15 s on 16 vCPUs (AMD EPYC)."]}}